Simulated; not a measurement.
{"step": "cyclo[CH2CH2CH2CH2CH2CH2]* → cyclo[CH2CH2CH2CH2CH2CH]* + H*", "face": "tetragonal MoSi₂(112)", "about": "Part of a network of reactions for the thermal atomic layer deposition of MoSi2 on itself. The slab was cut from the crystal at rev-vdW-DF2's lattice (a = 3.215, c = 7.867 Å), and is 8.3 Å thick, with its lowest 57% of atoms held and Si outermost. In rev-vdW-DF2 it had the lowest surface energy of 19 endings of 9 low-index faces that aren't polar, each in its smallest cell, at chemical potentials midway between those of the film's equilibria with its two neighbouring solids. In rev-vdW-DF2's tests of this slab with Cl, CO and an adatom, a finer k-mesh than the energies' moved an energy of adsorption by up to 0.02 eV (1.8%), a wider cell (where the site was the same) by 0.03 eV (2.3%), and more held layers by 0.09 eV (7.4%), where the percentages are of those energies' mean size. Its outer atoms shift off their symmetric places, in patterns that lie within 0.02 eV a cell of one another. The film is taken to be this form of the crystal, though it may grow in another, or be amorphous.", "method": "Plane-wave PAW DFT in our DFT code. rev-vdW-DF2 made the structures and vibrations, from starts that learned potentials proposed, and r²SCAN+rVV10, optB88-vdW and RPBE are single points on those structures. optB88-vdW is close kin to rev-vdW-DF2, so their agreement shows little, and RPBE has no dispersion, so it binds large fragments too weakly. A star marks what is adsorbed. Each fragment is alone in its cell on a clean face, where a film that grows is crowded and rough. Energies are electronic, with no zero-point energy unless they say so. The slab is Mo24Si60, with its lowest 48 atoms held, in a cell of 1.24 nm² by 27.5 Å, with a dipole correction. Its k-mesh is 2×2 shifted for structures and 3×3 for energies, which are extrapolated from a Gaussian smearing of 0.2 eV. Each energy had a search for lower electronic states. rev-vdW-DF2's also tested for a magnet, and the other methods have spin only where it found one. Wavenumbers are with the slab held still, so by the reduced mass the stretch of a bond to one of its atoms is too low, by up to about half where that atom is much the lighter. Reactants and products are each at their lowest found, and apart, from runs that aren't among those timed here. Free molecules and solids were relaxed in rev-vdW-DF2 too, in cells and meshes of their own, and each method has one cutoff for them and the slab. Atoms count as bonded within 1.22 times the sum of their covalent radii plus 0.1 Å, and hollows of different stacking aren't told apart.", "search": "The learned potential PET-MAD began 18 scans and 40 guesses with the bonds half made, and refined the lowest, which it also tried at 24 other places. Another learned potential climbed from 32 copies of the lowest tops. DFT tried 4 of the lowest paths, and a lower one may exist. Moves between sites and conformers are taken to be faster than the step. One calculator jumped between all these structures, which is the likely cause of any warning on its trajectory's energy.", "known_errors": ["Against 15 barriers of small molecules on Ru, Rh, Ir and NiAl, derived from measurements (three are those of functionals that match molecular beams, one of them RPBE), the mean absolute error was 0.41 eV (46% of the mean size) in rev-vdW-DF2, 0.50 (55%) in r²SCAN+rVV10, 0.35 (39%) in optB88-vdW and 0.16 (18%) in RPBE. On average rev-vdW-DF2 put the 7 from the gas 0.56 eV (77%) too low, the 5 splittings on the surface 0.29 eV (31%) too low and the 3 recombinations 0.28 eV (22%) too high. In rev-vdW-DF2, 29 differences between them of over 0.2 eV (0.87 on average) were 58% off, and 86% had the right sign. So rev-vdW-DF2 missed our pass mark (0.2 eV and 25%, with differences under 50% off and 85% right in sign). RPBE met it. Trends between faces are barely tested. No measured case had a halogen, a precursor or a large ligand, or was on Mo or a silicide.", "A random 162 steps were searched again on PET-MAD alone, about three times as hard and from another seed. In rev-vdW-DF2 its top was over 0.1 eV lower (about 14% of a typical barrier) in 24, and that much higher in 11. Only 10 of the lower ones were converged saddles that lead to the products, and those were at most 0.5 eV lower.", "As a test of the program alone, VASP made r²SCAN+rVV10 single points on the same structures for 1099 steps of smaller fragments without spin. Its barriers differed from our DFT code's by a mean 0.004 eV (0.6% of their mean size), and by at most 0.03."], "outcome": "The top is a saddle that was converged on DFT's forces, with a negative curvature along its mode. DFT relaxations from its two sides gave the structures before and after it. Those could stop at 0.05 eV/Å, so either may be a shelf and no true minimum.", "top_above_the_reactants_eV": {"rev-vdW-DF2": 1.35, "r²SCAN+rVV10": 1.33, "optB88-vdW": 1.47, "RPBE": 1.44, "range": "0.14 eV, 10% of their mean size (0.14 eV without RPBE)"}, "top_above_the_free_molecule_eV": {"rev-vdW-DF2": 0.89, "r²SCAN+rVV10": 0.87, "optB88-vdW": 0.91, "RPBE": 1.68, "range": "0.81 eV, 74% of their mean size (0.04 eV without RPBE)", "signs": "agree"}, "reaction_energy_eV": {"rev-vdW-DF2": -0.75, "r²SCAN+rVV10": -0.89, "optB88-vdW": -0.74, "RPBE": -0.5, "range": "0.39 eV, 54% of their mean size (0.15 eV without RPBE)", "signs": "agree"}, "rates": {"about": "By transition-state theory, at kT/h over the highest in free energy of the top and the two sides, with no tunnelling, diffusion or count of equivalent paths. Where two fragments meet, a constant is per site, and is to be multiplied by both coverages. The adsorbate's atoms vibrate harmonically on a rigid slab, with imaginary modes and those under 50 cm⁻¹ raised to that, which understates the entropy of what is loosely bound.", "°C": [200, 300, 400], "forward": {"rev-vdW-DF2_zero_point_change_to_the_top_eV": -0.16, "rev-vdW-DF2_prefactor_over_the_top_at_300_°C_per_s": "1.0e+12", "log10_rate_constant_per_s": {"rev-vdW-DF2": [-0.7, 1.5, 3.1], "r²SCAN+rVV10": [-0.5, 1.7, 3.3], "optB88-vdW": [-2.0, 0.5, 2.2], "RPBE": [-1.6, 0.8, 2.5], "range": [1.5, 1.2, 1.1], "range_without_RPBE": [1.5, 1.2, 1.1]}}, "backward": {"rev-vdW-DF2_zero_point_change_to_the_top_eV": -0.06, "rev-vdW-DF2_prefactor_over_the_top_at_300_°C_per_s": "1.5e+13", "log10_rate_constant_per_s": {"rev-vdW-DF2": [-8.6, -4.7, -2.0], "r²SCAN+rVV10": [-9.9, -5.8, -2.9], "optB88-vdW": [-9.8, -5.8, -2.9], "RPBE": [-6.9, -3.4, -0.9], "range": [3.0, 2.4, 2.0], "range_without_RPBE": [1.3, 1.1, 0.9]}}, "from_the_gas": {"about": "Of an ideal gas that is trapped at every collision, and then either leaves or takes this step, on 15 sites a nm².", "collisions_per_site_and_s_at_10_Pa": [8800.0, 8000.0, 7400.0], "log10_chance_per_collision": {"rev-vdW-DF2": [-11.7, -10.1, -8.9], "r²SCAN+rVV10": [-11.4, -9.9, -8.8], "optB88-vdW": [-11.8, -10.2, -9.0], "RPBE": [-20.0, -17.0, -14.8], "range": [8.6, 7.1, 6.0], "range_without_RPBE": [0.4, 0.3, 0.2]}}}, "in_rev-vdW-DF2": {"apart": {"cyclo[CH2CH2CH2CH2CH2CH2]*": "no bond to the slab", "cyclo[CH2CH2CH2CH2CH2CH]*": "C to 1 Si", "H*": "H to 1 Si"}, "along_the_path": {"before": {"eV_against_the_top_on_the_structures_mesh": -1.38, "parting_C16–H17_Å": 1.11, "bonded": "no bond to the slab"}, "top": {"eV_against_the_top_on_the_structures_mesh": 0.0, "parting_C16–H17_Å": 1.48, "bonded": "C to 1 Si; H to 1 Si"}, "after": {"eV_against_the_top_on_the_structures_mesh": -1.46, "parting_C16–H17_Å": 3.3, "bonded": "C to 1 Si; H to 2 Si"}}, "at_the_top": {"bonds_to_the_slab_Å": {"C16–Si(s)": [2.19], "H17–Si(s)": [1.73]}, "own_bonds_Å": {"C1–C4": 1.53, "C4–C7": 1.53, "C7–C10": 1.53, "C10–C13": 1.53, "C1–C16": 1.53, "C13–C16": 1.53}, "bader_charge_e": -0.38, "bader_charges_e": {"C1": 0.04, "C4": 0.05, "C7": 0.05, "C10": 0.05, "C13": 0.04, "C16": -0.35}, "work_function_eV": {"clean": 4.58, "with_it": 3.98}, "largest_move_of_a_slab_atom_Å": 0.24, "wavenumbers_cm-1": "1224i 30 52 54 121 155 163 227 317 412 424 459 585 765 784 792 829 855 886 902 969 1001 1032 1036 1053 1075 1139 1161 1228 1234 1254 1265 1305 1314 1317 1329 1335 1410 1422 1431 1431 1438 1448 2844 2883 2900 2911 2915 2922 2960 2965 2967 2969 2972", "structure_Å": "C1 0.00 0.00 2.81; H2 0.49 -0.96 2.53; H3 -1.03 -0.05 2.43; C4 0.02 0.15 4.34; H5 -0.57 1.04 4.62; H6 -0.48 -0.72 4.80; C7 1.45 0.30 4.87; H8 1.44 0.42 5.96; H9 2.01 -0.63 4.66; C10 2.17 1.47 4.20; H11 1.66 2.42 4.48; H12 3.20 1.55 4.57; C13 2.17 1.33 2.68; H14 2.78 0.45 2.39; H15 2.65 2.21 2.20; C16 0.75 1.15 2.15; H17 1.14 0.37 0.96; H18 0.19 2.10 2.33; Si(s) 0.35 1.61 0.05"}}, "notes": ["In RPBE the reactant lies above the free molecule at this structure, so that method's rates here mean little.", "No barrier was sought between the gas and its adsorbed state."], "run_times": ["a search for a fragment's poses with the learned potential PET-MAD (102 atoms): 666 s on 16 vCPUs (AMD EPYC).", "a search for a step's saddles with the learned potential PET-MAD (102 atoms): 1,165 s on 16 vCPUs (AMD EPYC).", "rev-vdW-DF2 search for a saddle and its ends in our DFT code, with the learned potential PET-MAD choosing the steps, 2 runs (102 atoms): 848 to 1,456 s each on 16 vCPUs (AMD EPYC).", "rev-vdW-DF2 relaxation of a slab in our DFT code (84 atoms): 23 s on 16 vCPUs (AMD EPYC).", "rev-vdW-DF2 single point on a slab in our DFT code, with a search for lower electronic states, 3 runs (84 to 102 atoms): 18 to 320 s each on 16 vCPUs (AMD EPYC).", "r²SCAN+rVV10 single point on a slab in our DFT code, with a search for lower electronic states, 2 runs (84 to 102 atoms): 123 to 205 s each on 16 vCPUs (AMD EPYC).", "optB88-vdW single point on a slab in our DFT code, with a search for lower electronic states, 2 runs (84 to 102 atoms): 34 to 60 s each on 16 vCPUs (AMD EPYC).", "RPBE single point on a slab in our DFT code, with a search for lower electronic states, 2 runs (84 to 102 atoms): 23 to 63 s each on 16 vCPUs (AMD EPYC).", "searches for saddles and their ends with a learned potential, and not DFT (102 atoms): 18 s on one shared H100.", "rev-vdW-DF2 force constants of an adsorbate by finite differences in our DFT code, 3 runs (102 atoms): 664 to 798 s each on 16 vCPUs (AMD EPYC)."]}